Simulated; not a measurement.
{"formula": "AgAl(SO4)2", "space_group": "C2/m", "property": "spin–orbit splittings at the band edges", "method": {"name": "r²SCAN with spin–orbit coupling", "program": "dft", "known_error": "In our tests on 11 semiconductors with no atom heavier than tellurium, r²SCAN's split-off energies were typically 5% under the measured ones (in Carrier and Wei, arXiv:cond-mat/0403409), while its gaps are usually too narrow, and its spin splittings have had only one test against measurement (Sakano et al., arXiv:1205.3005)."}, "notes": ["The bands, and so the gap, were made self-consistent with spin–orbit coupling, with no atom moved.", "The crystal has an inversion, which with time reversal keeps every level twofold, so no band's spins are split.", "Coordinates of k are in the reciprocal axes of the conventional cell.", "The remaining notes are on the crystal's structure and ground state.", "r²SCAN puts Cu's and Ag's filled d levels too high, so such a compound's gap is typically 0.8 to 1.5 eV too narrow, and can close."], "structure": {"cell": {"a": 7.917, "b": 5.048, "c": 7.249, "beta": 88.93}, "sites": [["Ag", "2a", 0, 0, 0], ["Al", "2c", 0, 0, 0.5], ["S", "4i", 0.3564, 0, 0.29], ["O", "4i", 0.2275, 0, 0.4394], ["O", "4i", 0.2888, 0, 0.1065], ["O", "8j", 0.0347, 0.2613, 0.6851]], "relaxed_in": "r²SCAN", "starting_structure": "a calculated one, made by putting other elements into a structure from the Materials Project or the Crystallography Open Database and relaxing it with the learned potential PET-OMat"}, "values": {"r²SCAN_gap_without_the_coupling_eV": 4.11, "r²SCAN_gap_with_the_coupling_eV": 4.05, "valence_top_at": "near k = (0, 0.67, 0.5)", "conduction_bottom_at": "Γ", "valence_spin_splitting_meV": 0, "valence_spin_splitting_coefficient_α_eV_Å": 0, "conduction_spin_splitting_meV": 0, "conduction_spin_splitting_coefficient_α_eV_Å": 0}, "ground_state": {"method": "r²SCAN", "program": "dft", "energy_above_hull_meV_per_atom": 5, "magnetic_order": "none"}, "notes_on_the_results": {"notes": ["Without the coupling, neither edge is a threefold level that lies clear of the other bands, so no split-off energy is given."]}, "run_times": {"this_property": ["r²SCAN+SOC single point with band energies (12 atoms, 60 k-points, with a search for the band edges over many further k-points): 32 s on 16 vCPUs (Intel Xeon)."]}}